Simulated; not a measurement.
{"formula": "Ba3LaO4", "space_group": "Pmn2_1", "property": "band gap", "method": {"name": "HSE06, without phonons or spin–orbit coupling", "program": "dft", "known_error": "We have no test on such magnets, and in our tests on 44 magnetic insulators of 3d metals HSE06 missed the measured gap by 0.7 eV on average."}, "notes": ["Whether the gap is direct is judged in the zone of the magnetic cell, which is twice as large as the crystal's primitive cell and folds its bands.", "The remaining notes are on the crystal's structure and ground state.", "r²SCAN can choose the wrong magnetic order, or give one to a crystal that really has none."], "structure": {"cell": {"a": 9.083, "b": 8.005, "c": 5.316}, "sites": [["Ba", "2a", 0, 0.167, 0], ["Ba", "4b", 0.2488, 0.3403, 0.4991], ["La", "2a", 0, 0.833, 0.5061], ["O", "2a", 0, 0.1259, 0.4986], ["O", "2a", 0, 0.839, 0.9773], ["O", "4b", 0.2261, 0.7012, 0.4982]], "relaxed_in": "r²SCAN", "starting_structure": "a calculated one from the Alexandria database"}, "values": {"band_gap_eV": 0.57, "gap_type": "indirect", "least_direct_gap_eV": 0.7}, "ground_state": {"method": "r²SCAN", "program": "dft", "energy_above_hull_meV_per_atom": 81, "band_gap_eV": 0.23, "magnetic_order": "antiferromagnetic"}, "notes_on_the_results": {"notes": ["The remaining notes are on the crystal's structure and ground state.", "Each spin is spread over several atoms or lies between them. The spin density's absolute value adds up to 0.78 μB per formula unit, and the moments within atomic spheres, without their signs, to 0.09. The state that counts as parallel spins has a net moment of 0.96 μB per formula unit."]}, "run_times": {"this_property": ["HSE06 single point with band energies, 2 runs (32 atoms, 18 k-points, spin-polarised): 6.3 min (bands at 7 k-points) and 8.4 min (bands at 9 k-points) on 32 vCPUs (Intel Xeon)."]}}